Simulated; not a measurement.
{"material": "Ru(0001) on VN(001) (rock salt structure)", "family": "metal films on conducting carbides and nitrides", "design": {"metal": "Ru(0001)", "substrate": "VN(001)"}, "interface": "Ru(0001) on VN(001) (rock salt structure)", "metal_structure": "hcp", "model": "A clean film on a clean face, at 0 K. It is strained to a common cell with at least six of its atoms to a layer, and never to a smaller one or a multiple of that, even where the two lattices match, so it usually meets the face at many different sites. The work of adhesion is the work to part them, or twice the metal's surface energy if that is less. The contact angle follows from it by the Young–Dupré equation.", "method": "r²SCAN+rVV10 with PAW at 450 eV, in the DFT code. The learned potential PET-MAD searched for the face's reconstruction and the film's placing, and DFT relaxed the lowest that it found, with the ceramic's lower half held and the film's outer layers rigid. There is no dipole correction. Each material's crystal and surface energy, and an insulator's band edges, were calculated once beforehand, and aren't among this design's timed runs.", "check_against_measurements": {"summary": "The work of adhesion was compared with published wetting, mostly read at second hand (Samsonov 1980, Xiao 1996, Nicholas 1998, Frage 2002, and others). Nearly all is of liquid drops, whose works were divided by 0.78, the median ratio of the liquids' measured tensions to the calculated surface energies. Only six pairs on these crystals were scored, too few for a verdict. Changes between Ag, Cu, Co and Ni on TiN were 0.89 J/m² off, against 1.68 for predicting none. The one change of substrate was 2.7 J/m² off, against a single doubtful angle for Co on ZrN, so the least change is supported only for a change of metal. On TiN and TiC, Ag, Cu, Co and Sn came out 0.5 to 1.2 J/m² too high. Pairs that reacted in the laboratory or were disputed were left out, though some are allowed here, such as Co on TiC. The angle was not scored, and the height is unchecked. Those six are all on the rock salt structure. Two that were found later, Cu on Mo₂C and Ag on Ti₂SnC, were missed by 0.1 and 0.2 J/m². The second was calculated to wet fully, so its value is just twice silver's surface energy. The other structures are unchecked, as are films of Sb, Bi and compounds.", "properties": {"work of adhesion": {"bar": "missed, with an error in a change of 1.30 J/m² where at most 0.45 was allowed, on 4 independent changes where 8 were needed", "least_change_taken_as_resolved": "1.5 J/m²"}}}, "caution": "Some of these results are doubtful; see the notes after them.", "work_of_adhesion_J_per_m2": 2.65, "work_to_part_J_per_m2": 2.65, "work_to_part_before_sides_relax_J_per_m2": 4.65, "work_to_part_by_PET_MAD_J_per_m2": 1.82, "given_back_as_sides_relax_J_per_m2": {"film": 0.59, "ceramic": 1.41}, "contact_angle_degrees": 100, "metal_surface_energy_J_per_m2": 3.24, "ceramic_surface_energy_mean_of_both_faces_J_per_m2": 1.33, "first_layer_above_highest_ceramic_atom_angstrom": 2.04, "first_layer_to_nearest_ceramic_atom": {"Ru–V": {"least_angstrom": 2.38, "mean_angstrom": 2.57, "film_atoms": 16, "film_atoms_near_the_least": 16, "near_means_within_angstrom": 0.35}, "Ru–N": {"least_angstrom": 2.06, "mean_angstrom": 2.62, "film_atoms": 16, "film_atoms_near_the_least": 6, "near_means_within_angstrom": 0.35}}, "in_the_top_angstrom_of_a_cell_of_the_bare_face": "1 N and 1 V", "area_angstrom2": 92.1, "film_principal_strains": [-0.0279, -0.0588], "angle_as_laid_between_film_shortest_in_plane_bond_and_face_shortest_repeat_degrees": 4.1, "k_mesh": [3, 3, 1], "structure_relaxed_by_PET_MAD": {"cell_angstrom": [[2.894, 8.682, 0.0], [-8.682, 5.788, 0.0], [0.0, 0.0, 26.22]], "elements": ["V", "V", "V", "V", "V", "V", "V", "V", "V", "V", "V", "N", "N", "N", "N", "N", "N", "N", "N", "N", "N", "N", "V", "V", "V", "V", "V", "V", "V", "V", "V", "V", "V", "N", "N", "N", "N", "N", "N", "N", "N", "N", "N", "N", "V", "V", "V", "V", "V", "V", "V", "V", "V", "V", "V", "N", "N", "N", "N", "N", "N", "N", "N", "N", "N", "N", "V", "V", "V", "V", "V", "V", "V", "V", "V", "V", "V", "N", "N", "N", "N", "N", "N", "N", "N", "N", "N", "N", "Ru", "Ru", "Ru", "Ru", "Ru", "Ru", "Ru", "Ru", "Ru", "Ru", "Ru", "Ru", "Ru", "Ru", "Ru", "Ru", "Ru", "Ru", "Ru", "Ru", "Ru", "Ru", "Ru", "Ru", "Ru", "Ru", "Ru", "Ru", "Ru", "Ru", "Ru", "Ru", "Ru", "Ru", "Ru", "Ru", "Ru", "Ru", "Ru", "Ru", "Ru", "Ru", "Ru", "Ru", "Ru", "Ru", "Ru", "Ru", "Ru", "Ru", "Ru", "Ru", "Ru", "Ru", "Ru", "Ru", "Ru", "Ru", "Ru", "Ru", "Ru", "Ru", "Ru", "Ru"], "positions_angstrom": [[-4.327, 7.233, 5.735], [-4.327, 10.127, 5.735], [-4.327, 13.021, 5.735], [-1.433, 4.339, 5.735], [-1.433, 7.233, 5.735], [-1.433, 10.127, 5.735], [-4.327, 4.339, 5.735], [-7.221, 7.233, 5.735], [-7.221, 10.127, 5.735], [1.461, 7.233, 5.735], [-1.433, 1.445, 5.735], [-5.777, 8.681, 5.5], [-5.777, 11.575, 5.5], [-8.671, 5.787, 5.5], [-2.883, 5.787, 5.5], [-2.883, 8.681, 5.5], [-2.883, 11.575, 5.5], [-5.777, 5.787, 5.5], [0.011, 2.893, 5.5], [0.011, 5.787, 5.5], [0.011, 8.681, 5.5], [-2.883, 2.893, 5.5], [-5.788, 5.788, 7.63], [-5.788, 8.682, 7.63], [-5.788, 11.576, 7.63], [-2.894, 2.894, 7.63], [-2.894, 5.788, 7.63], [-2.894, 8.682, 7.63], [-2.894, 11.576, 7.63], [0.0, 0.0, 7.63], [0.0, 2.894, 7.63], [0.0, 5.788, 7.63], [0.0, 8.682, 7.63], [-4.341, 7.235, 7.63], [-4.341, 10.129, 7.63], [-4.341, 13.023, 7.63], [-1.447, 4.341, 7.63], [-1.447, 7.235, 7.63], [-1.447, 10.129, 7.63], [-4.341, 4.341, 7.63], [-7.235, 7.235, 7.63], [1.447, 4.341, 7.63], [1.447, 7.235, 7.63], [-1.447, 1.447, 7.63], [-4.331, 7.355, 9.876], [-4.374, 10.06, 9.955], [-4.345, 13.104, 9.764], [-1.55, 4.313, 9.625], [-1.25, 7.227, 9.577], [-1.417, 10.311, 9.617], [-4.226, 4.292, 9.617], [-7.179, 7.192, 9.827], [1.503, 4.339, 9.956], [1.435, 7.181, 9.742], [-1.308, 1.355, 9.625], [-5.81, 8.688, 9.706], [-5.744, 11.554, 9.712], [0.025, -0.027, 9.75], [-2.884, 5.844, 9.71], [-2.851, 8.712, 9.711], [-2.905, 11.578, 9.765], [-5.708, 5.783, 9.71], [0.031, 2.892, 9.764], [0.03, 5.72, 9.754], [0.052, 8.698, 9.722], [-2.82, 2.847, 9.748], [-5.871, 5.705, 11.722], [-5.838, 8.57, 11.728], [-5.737, 11.737, 11.712], [-2.862, 2.856, 12.057], [-2.782, 5.826, 11.781], [-2.724, 8.698, 11.776], [-2.754, 11.554, 11.906], [-8.66, 5.843, 12.158], [-0.096, 2.94, 11.924], [-0.125, 5.769, 11.886], [-0.043, 8.648, 11.869], [-4.303, 7.252, 11.827], [-4.3, 10.118, 11.878], [-4.318, 13.02, 11.754], [-1.486, 4.314, 11.619], [-1.409, 7.239, 11.563], [-1.372, 10.151, 11.608], [-4.292, 4.346, 11.725], [-7.285, 7.211, 11.769], [-7.251, 10.136, 11.905], [1.44, 7.222, 11.816], [-1.446, 1.414, 11.813], [-1.019, 13.473, 13.716], [-1.219, 11.02, 14.303], [-1.407, 8.515, 14.263], [1.327, 14.639, 14.261], [-3.136, 14.998, 14.342], [-3.368, 12.48, 14.317], [-3.591, 9.982, 13.804], [-0.806, 16.052, 13.792], [-5.263, 16.447, 14.285], [-5.501, 13.912, 14.377], [-5.701, 11.392, 14.399], [-2.947, 17.538, 14.392], [-7.49, 17.93, 14.296], [-7.694, 15.443, 13.889], [-7.884, 12.87, 13.867], [-5.086, 18.958, 13.894], [-1.593, 14.877, 16.333], [-1.812, 12.367, 16.364], [-2.002, 9.807, 16.436], [0.716, 15.965, 16.414], [-3.798, 16.328, 16.46], [-3.971, 13.798, 16.47], [-4.149, 11.24, 16.418], [-1.413, 17.404, 16.381], [-5.953, 17.79, 16.381], [-6.169, 15.257, 16.426], [-6.355, 12.712, 16.479], [-3.633, 18.864, 16.471], [0.533, 13.438, 16.424], [0.368, 10.888, 16.368], [-8.476, 14.154, 16.285], [-5.764, 20.31, 16.3], [-0.943, 13.556, 18.592], [-1.124, 11.024, 18.592], [-1.305, 8.492, 18.592], [1.408, 14.642, 18.592], [-3.114, 15.003, 18.592], [-3.295, 12.471, 18.592], [-3.476, 9.939, 18.592], [-0.762, 16.088, 18.592], [-5.284, 16.45, 18.592], [-5.465, 13.918, 18.592], [-5.646, 11.386, 18.592], [-2.933, 17.536, 18.592], [-7.455, 17.897, 18.592], [-7.636, 15.365, 18.592], [-7.817, 12.833, 18.592], [-5.103, 18.982, 18.592], [-1.606, 14.883, 20.72], [-1.787, 12.35, 20.72], [-1.968, 9.818, 20.72], [0.745, 15.968, 20.72], [-3.777, 16.33, 20.72], [-3.958, 13.797, 20.72], [-4.139, 11.265, 20.72], [-1.426, 17.415, 20.72], [-5.948, 17.777, 20.72], [-6.128, 15.244, 20.72], [-6.309, 12.712, 20.72], [-3.596, 18.862, 20.72], [0.564, 13.436, 20.72], [0.383, 10.903, 20.72], [-8.48, 14.159, 20.72], [-5.767, 20.309, 20.72]]}, "structure_relaxed_by_DFT": {"cell_angstrom": [[2.894, 8.682, 0.0], [-8.682, 5.788, 0.0], [0.0, 0.0, 26.22]], "elements": ["V", "V", "V", "V", "V", "V", "V", "V", "V", "V", "V", "N", "N", "N", "N", "N", "N", "N", "N", "N", "N", "N", "V", "V", "V", "V", "V", "V", "V", "V", "V", "V", "V", "N", "N", "N", "N", "N", "N", "N", "N", "N", "N", "N", "V", "V", "V", "V", "V", "V", "V", "V", "V", "V", "V", "N", "N", "N", "N", "N", "N", "N", "N", "N", "N", "N", "V", "V", "V", "V", "V", "V", "V", "V", "V", "V", "V", "N", "N", "N", "N", "N", "N", "N", "N", "N", "N", "N", "Ru", "Ru", "Ru", "Ru", "Ru", "Ru", "Ru", "Ru", "Ru", "Ru", "Ru", "Ru", "Ru", "Ru", "Ru", "Ru", "Ru", "Ru", "Ru", "Ru", "Ru", "Ru", "Ru", "Ru", "Ru", "Ru", "Ru", "Ru", "Ru", "Ru", "Ru", "Ru", "Ru", "Ru", "Ru", "Ru", "Ru", "Ru", "Ru", "Ru", "Ru", "Ru", "Ru", "Ru", "Ru", "Ru", "Ru", "Ru", "Ru", "Ru", "Ru", "Ru", "Ru", "Ru", "Ru", "Ru", "Ru", "Ru", "Ru", "Ru", "Ru", "Ru", "Ru", "Ru"], "positions_angstrom": [[-4.327, 7.233, 5.735], [-4.327, 10.127, 5.735], [-4.327, 13.021, 5.735], [-1.433, 4.339, 5.735], [-1.433, 7.233, 5.735], [-1.433, 10.127, 5.735], [-4.327, 4.339, 5.735], [-7.221, 7.233, 5.735], [-7.221, 10.127, 5.735], [1.461, 7.233, 5.735], [-1.433, 1.445, 5.735], [-5.777, 8.681, 5.5], [-5.777, 11.575, 5.5], [-8.671, 5.787, 5.5], [-2.883, 5.787, 5.5], [-2.883, 8.681, 5.5], [-2.883, 11.575, 5.5], [-5.777, 5.787, 5.5], [0.011, 2.893, 5.5], [0.011, 5.787, 5.5], [0.011, 8.681, 5.5], [-2.883, 2.893, 5.5], [-5.788, 5.788, 7.63], [-5.788, 8.682, 7.63], [-5.788, 11.576, 7.63], [-2.894, 2.894, 7.63], [-2.894, 5.788, 7.63], [-2.894, 8.682, 7.63], [-2.894, 11.576, 7.63], [0.0, 0.0, 7.63], [0.0, 2.894, 7.63], [0.0, 5.788, 7.63], [0.0, 8.682, 7.63], [-4.341, 7.235, 7.63], [-4.341, 10.129, 7.63], [-4.341, 13.023, 7.63], [-1.447, 4.341, 7.63], [-1.447, 7.235, 7.63], [-1.447, 10.129, 7.63], [-4.341, 4.341, 7.63], [-7.235, 7.235, 7.63], [1.447, 4.341, 7.63], [1.447, 7.235, 7.63], [-1.447, 1.447, 7.63], [-4.307, 7.384, 9.852], [-4.39, 10.055, 9.903], [-4.374, 13.105, 9.728], [-1.519, 4.381, 9.616], [-1.33, 7.199, 9.578], [-1.444, 10.3, 9.618], [-4.331, 4.263, 9.643], [-7.247, 7.175, 9.699], [1.498, 4.277, 9.88], [1.369, 7.144, 9.718], [-1.311, 1.385, 9.644], [-5.819, 8.65, 9.688], [-5.776, 11.54, 9.704], [-0.023, -0.051, 9.747], [-2.942, 5.829, 9.702], [-2.841, 8.71, 9.713], [-2.96, 11.579, 9.756], [-5.738, 5.794, 9.704], [0.004, 2.898, 9.745], [0.025, 5.705, 9.735], [0.023, 8.703, 9.702], [-2.835, 2.881, 9.717], [-5.865, 5.656, 11.719], [-5.892, 8.612, 11.686], [-5.731, 11.752, 11.693], [-2.872, 2.866, 12.047], [-2.789, 5.826, 11.79], [-2.697, 8.689, 11.786], [-2.788, 11.548, 11.957], [-8.635, 5.904, 12.052], [-0.1, 2.926, 11.946], [-0.131, 5.753, 11.856], [-0.06, 8.636, 11.838], [-4.319, 7.291, 11.814], [-4.304, 10.122, 11.877], [-4.341, 13.025, 11.746], [-1.498, 4.304, 11.565], [-1.415, 7.219, 11.517], [-1.376, 10.168, 11.56], [-4.301, 4.366, 11.738], [-7.27, 7.234, 11.677], [-7.251, 10.123, 11.908], [1.43, 7.207, 11.798], [-1.475, 1.411, 11.788], [-0.976, 13.465, 13.752], [-1.198, 11.016, 14.262], [-1.396, 8.511, 14.193], [1.336, 14.62, 14.187], [-3.13, 14.994, 14.283], [-3.359, 12.48, 14.247], [-3.553, 9.962, 13.802], [-0.779, 16.044, 13.765], [-5.272, 16.426, 14.231], [-5.51, 13.898, 14.318], [-5.699, 11.379, 14.312], [-2.938, 17.521, 14.318], [-7.477, 17.892, 14.253], [-7.694, 15.414, 13.884], [-7.874, 12.848, 13.823], [-5.098, 18.945, 13.878], [-1.629, 14.865, 16.34], [-1.838, 12.346, 16.348], [-2.021, 9.793, 16.368], [0.692, 15.95, 16.316], [-3.807, 16.327, 16.414], [-3.988, 13.792, 16.42], [-4.175, 11.24, 16.367], [-1.454, 17.399, 16.375], [-5.972, 17.767, 16.357], [-6.185, 15.234, 16.369], [-6.374, 12.694, 16.408], [-3.644, 18.854, 16.412], [0.515, 13.428, 16.339], [0.35, 10.884, 16.34], [-8.509, 14.15, 16.3], [-5.799, 20.302, 16.308], [-0.965, 13.544, 18.52], [-1.146, 11.012, 18.52], [-1.327, 8.48, 18.52], [1.386, 14.63, 18.52], [-3.136, 14.991, 18.52], [-3.316, 12.459, 18.52], [-3.497, 9.927, 18.52], [-0.784, 16.077, 18.52], [-5.306, 16.438, 18.52], [-5.487, 13.906, 18.52], [-5.668, 11.374, 18.52], [-2.955, 17.524, 18.52], [-7.477, 17.885, 18.52], [-7.658, 15.353, 18.52], [-7.838, 12.821, 18.52], [-5.125, 18.971, 18.52], [-1.628, 14.871, 20.648], [-1.809, 12.338, 20.648], [-1.99, 9.806, 20.648], [0.723, 15.956, 20.648], [-3.799, 16.318, 20.648], [-3.98, 13.786, 20.648], [-4.161, 11.253, 20.648], [-1.448, 17.403, 20.648], [-5.969, 17.765, 20.648], [-6.15, 15.232, 20.648], [-6.331, 12.7, 20.648], [-3.618, 18.85, 20.648], [0.542, 13.424, 20.648], [0.361, 10.892, 20.648], [-8.502, 14.147, 20.648], [-5.788, 20.297, 20.648]]}, "notes_on_the_results": {"known_limit": "The work to part is the strained film's, while the metal's surface energy is the unstrained one. The contact angle, the cap on the work of adhesion and any interface energy therefore mix the two, and may be biased where the strain changes the film's area by over 5%, as it does in this cell. The size of that bias wasn't calculated. "}, "run_times": ["search of a film's placings with PET-MAD (152 atoms): 200 s on 16 vCPUs (AMD EPYC).", "r²SCAN+rVV10 relaxation of a slab, 6 runs (64 to 152 atoms): 76 to 2,025 s each on 16 vCPUs (AMD EPYC, Intel Xeon)."]}